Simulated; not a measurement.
{"fragment": "SiH3SiH", "formula": "Si2H4", "face": "C54-TiSi₂(111)", "about": "Part of a network of reactions for the thermal atomic layer deposition of TiSi2 on itself. The slab was cut from the crystal at rev-vdW-DF2's lattice (a = 4.805, b = 8.267, c = 8.541 Å), and is 6.9 Å thick, with its lowest 42% of atoms held and Si outermost. In rev-vdW-DF2 it had the lowest surface energy of 26 endings of 9 low-index faces that aren't polar, each in its smallest cell, at chemical potentials midway between those of the film's equilibria with its two neighbouring solids. In rev-vdW-DF2's tests of this slab with Cl, CO and an adatom, a finer k-mesh than the energies' moved an energy of adsorption by up to 0.01 eV (1.1%), a wider cell (where the site was the same) by 0.006 eV (0.5%), and more held layers by 0.04 eV (3.5%), where the percentages are of those energies' mean size. The film is taken to be this form of the crystal, though it may grow in another, or be amorphous.", "method": "Plane-wave PAW DFT. rev-vdW-DF2 made the structures and vibrations, from starts that learned potentials proposed, and r²SCAN+rVV10, optB88-vdW and RPBE are single points on those structures. optB88-vdW is close kin to rev-vdW-DF2, so their agreement shows little, and RPBE has no dispersion, so it binds large fragments too weakly. A star marks what is adsorbed. Each fragment is alone in its cell on a clean face, where a film that grows is crowded and rough. Energies are electronic, with no zero-point energy unless they say so. The slab is Ti24Si48, with its lowest 30 atoms held, in a cell of 1.36 nm² by 25 Å, with a dipole correction. Its k-mesh is 2×2 shifted for structures and 3×3 for energies, which are extrapolated from a Gaussian smearing of 0.2 eV. Each energy had a search for lower electronic states. rev-vdW-DF2's also tested for a magnet, and the other methods have spin only where it found one. Free molecules and solids were relaxed in rev-vdW-DF2 too, in cells and meshes of their own, and each method has one cutoff for them and the slab. Atoms count as bonded within 1.22 times the sum of their covalent radii plus 0.1 Å, and hollows of different stacking aren't told apart. Wavenumbers are with the slab held still, so by the reduced mass the stretch of a bond to one of its atoms is too low, by up to about half where that atom is much the lighter.", "search": "The learned potential PET-MAD relaxed 40 starts, which were made by docking it at random sites. It then tried 16 changes to the lowest. Another learned potential relaxed 96 more starts. DFT relaxed 5 of the proposed structures.", "known_errors": ["Against 9 binding energies of H, O and small molecules on Ru, Rh and Ir, derived from measurements, the mean absolute error was 0.33 eV (29% of the mean size) in rev-vdW-DF2, 0.49 (43%) in r²SCAN+rVV10, 0.33 (29%) in optB88-vdW and 0.29 (25%) in RPBE. In rev-vdW-DF2, all of them were too strong. RPBE's error is mostly that of NH₃ and two alkanes, which it binds too weakly or not at all. In rev-vdW-DF2, 7 differences between them of over 0.2 eV (0.61 on average) were 25% off, and 100% had the right sign. So rev-vdW-DF2 missed our pass mark (0.2 eV and 25%, with differences under 50% off and 85% right in sign). Trends between faces are barely tested. No measured case had a halogen, a precursor or a large ligand, or was on Mo or a compound.", "A random 75 early fragments were searched again, about three times as hard and from another seed. In rev-vdW-DF2 that found a state over 0.1 eV lower (3% of a mean formation energy) in 6 of them, by at most 0.8 eV. The larger ones among them had had about 50 to 65 starts on PET-MAD, where later ones have 112."], "formation_energy_eV": {"reaction": "2 SiH4(g) → SiH3SiH* + 2 H2(g)", "rev-vdW-DF2": -0.48, "r²SCAN+rVV10": -0.45, "optB88-vdW": -0.4, "RPBE": 0.07, "range": "0.55 eV, 157% of their mean size (0.08 eV without RPBE)", "signs": "differ, but only by RPBE's"}, "in_rev-vdW-DF2": {"bonded": "Si to 2 Si and 1 Ti", "bonds_to_the_slab_Å": {"Si1–Si(s)": [2.44, 2.58], "Si1–Ti(s)": [2.59]}, "own_bonds_Å": {"Si1–H2": 1.5, "Si1–Si3": 2.36, "Si3–H4": 1.5, "Si3–H5": 1.49, "Si3–H6": 1.5}, "bader_charge_e": -0.08, "bader_charges_e": {"Si1": 0.48, "H2": -0.61, "Si3": 1.98, "H4": -0.64, "H5": -0.64, "H6": -0.64}, "work_function_eV": {"clean": 4.68, "with_it": 4.56}, "d_band_centre_of_the_bonded_atoms_when_clean_eV": 1.13, "largest_move_of_a_slab_atom_Å": 0.09, "wavenumbers_cm-1": "43 63 100 124 191 234 421 434 463 477 686 834 901 906 2078 2128 2142 2151", "poses_and_their_eV_above_it_on_the_structures_mesh": [["Si to 2 Si and 1 Ti", 0.0], ["Si to 2 Si and 1 Ti", 0.02], ["Si to 3 Si and 2 Ti; H to 1 Ti", 0.08], ["Si to 3 Si and 1 Ti; Si to 1 Si and 1 Ti; H to 1 Ti", 0.24]], "structure_Å": "Si1 0.00 0.00 1.34; H2 0.24 -1.39 1.86; Si3 -0.11 1.52 3.14; H4 1.17 2.29 3.18; H5 -1.23 2.47 2.87; H6 -0.31 0.85 4.46; Ti(s) -0.26 1.07 -1.01; Si(s) 1.65 -0.47 -0.59; Si(s) -1.95 -0.68 0.04"}, "run_times": ["a search for a fragment's poses with the learned potential PET-MAD (78 atoms): 204 s on 16 vCPUs (AMD EPYC).", "relaxations with a learned potential, and not DFT (78 atoms): 14 s on one shared H100.", "rev-vdW-DF2 relaxation of a slab, 6 runs (72 to 78 atoms): 25 to 181 s each on 16 vCPUs (AMD EPYC).", "rev-vdW-DF2 single point on a slab, with a search for lower electronic states, 3 runs (72 to 78 atoms): 14 to 283 s each on 16 vCPUs (AMD EPYC).", "r²SCAN+rVV10 single point on a slab, with a search for lower electronic states, 2 runs (72 to 78 atoms): 85 to 156 s each on 16 vCPUs (AMD EPYC).", "optB88-vdW single point on a slab, with a search for lower electronic states, 2 runs (72 to 78 atoms): 27 to 36 s each on 16 vCPUs (AMD EPYC).", "RPBE single point on a slab, with a search for lower electronic states, 2 runs (72 to 78 atoms): 19 to 30 s each on 16 vCPUs (AMD EPYC).", "rev-vdW-DF2 force constants of an adsorbate by finite differences in the DFT code (78 atoms): 369 s on 16 vCPUs (AMD EPYC)."]}